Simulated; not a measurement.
{"property": "formation energy and charge levels of a defect in a 2D semiconductor or insulator", "host": "monolayer HfS₂ (1T)", "formula": "HfS2", "defect": "Ag on a site of Hf", "symbol": "Ag_Hf", "series": ["Atoms on a site of Hf, in monolayer HfS₂, with what is put in changing", "Monolayers with Ag on the site of a cation, with the host changing"], "method": "Plane-wave PAW DFT in our DFT code, on a free-standing monolayer that repeats only in its plane, with no symmetry and no vibrations. r²SCAN+rVV10 made 88 rough relaxations in a cell of 36 sites at one k-point, from different sites, remade bonds, random moves and net spins, and from the lowest neutral shapes among 120 relaxations in a learned potential. The search had no starts from the learned potential PET-MAD. In 3,051 other cases its starts gave a neutral form over 0.1 eV (4% of a typical gap) below the other first starts' in 1.0%, and such a form of another defect in 2.4%. That test covered only neutral states. r²SCAN+rVV10 relaxed the lowest few at each charge in the main cell of 108 sites at Γ, and HSE06, which has no dispersion here, relaxed the lowest few of those, and each charge's shape at the next. r²SCAN+rVV10 also tried HSE06's lowest. rev-vdW-DF2 relaxed only r²SCAN+rVV10's lowest, or failing that HSE06's. Each of these three functionals has its own lattice, which is held. Forces were brought under 0.025 eV/Å. The charges from −2 to +2 were tried. The screened hybrid is a single point on HSE06's structure. It is r²SCAN with a share of exact exchange that follows the sheet's calculated screening, from 10% at short range to 100% at long range. Spin–orbit coupling is only in the values that name it, which are single points with any moment along the normal. Each listed charge's lowest state in the main cell was tested by our DFT code's search for lower electronic states. A charged cell is corrected to a lone defect by our own form of the dielectric-slab correction (after Komsa and others, Phys. Rev. X 4, 031044), with r²SCAN+rVV10's static polarisabilities and the far atoms' potentials.", "lab_check_and_known_error": "This kind missed its lab check for levels, sites and ionisation energies, and passed it for the type of doping. The levels were measured by tunnelling in Mo and W dichalcogenides on substrates, while these sheets are free, and are themselves uncertain by 0.1 to 0.35 eV. With spin–orbit shifts added, HSE06's one-electron levels missed 21 measured depths by 0.30 eV on average (14% of the gap, against a mark of 10%), mostly by being shallower, and ordered 87% of clearly different pairs rightly. Its charge transition levels missed 12 by 0.29 eV (15%), the screened hybrid's by 0.27 (14%), and both ordered only 55% rightly. HSE06 had the measured type of doping in 24 of 26 cases, and the site, shape or spin in 10 of 14, some of them measured on thicker crystals, and two hosts' ionisation energies missed by 3% on average. Before doubtful measurements were set aside those were 25 of 29, 10 of 15 and, for three hosts, 6%. No formation energy was checked against a measurement. In r²SCAN+rVV10, and mostly in Mo and W dichalcogenides, a cell about twice as large moved formation energies and levels by 0.02 eV on average (under 1% of the mean energy or gap), though a shallow carrier's can move by 0.2. In that functional VASP repeated 49 formation energies to 0.02 eV on average (0.7% of their mean size), and 99 levels to under 0.01 eV (0.3% of the gap). In 59 cases from across this kind, a search with three times the starts found an HSE06 state that was over 0.1 eV lower (4% of a typical gap) at 10 of 195 charges, by up to 0.85 eV, though at none in a Mo or W dichalcogenide.", "definitions": "A defect counts as named while its guests stay near their sites and no other atom leaves its own by most of a bond. Other defects of the same atoms, such as swaps, weren't searched in full. Charge transition levels are thermodynamic, between the lowest shapes and spins found at each charge, and include the weakly screened energy of charging a sheet in vacuum. Of the band gaps, only the screened hybrid's and G₀W₀'s have that energy too, so a level just beyond another method's edge (a negative depth) can be inside a free sheet's gap. The screened hybrid's depths can be a few tenths of an eV too large, as its gap is mostly wider than G₀W₀'s and lacks spin–orbit coupling. A substrate or a dielectric would narrow the gap, and make donors and acceptors shallower. A carrier spreads over the cell if its mean weight on the outer half of the atoms is over 60% of that on all. A charge that is only such a carrier isn't counted, and a method that doesn't hold a charge has no value for its levels. A defect that is positive at mid-gap acts as a donor, and one that is negative as an acceptor, while a neutral one may still be a deep trap. There two charges are given where a level lies within 0.1 eV, and a neutral defect's spread carrier counts as given up. The screening length is 2π times the in-plane polarisability. One-electron levels are Kohn–Sham eigenvalues above that method's valence band, aligned by the far atoms with no charge correction. They're among the ten bands on either side of the last filled one, less those that spread over the cell. Without spin or spin–orbit coupling each holds two electrons. HSE06's solid reservoirs have r²SCAN+rVV10's cells, which are scaled to its own minimum unless they hold layers, chains or molecules. In a limit that is rich in one of the host's elements, the monolayer sets the other's, and no further compound is considered. A method in which the monolayer is unstable against its elements has no such limits. Heights count from the bent sheet, and nearest atoms are in Å from the defect's middle, with z along the normal. Moments are Hirshfeld's. A small v is a vacancy.", "notes": ["The charge -3 wasn't tried, and may be stable too.", "In the screened hybrid the charge +2 isn't listed as stable, since it's the lowest only at Fermi levels where the perfect sheet itself traps carriers, or within 0.05 eV of those.", "In HSE06 the charge +1 is stable over less than 0.15 eV, which is within the method's error."], "host_values": {"lattice_constants_Å": {"HSE06": [3.649], "r²SCAN+rVV10": [3.633], "rev-vdW-DF2": [3.629]}, "bonds_in_HSE06_Å": {"Hf–S": [2.55]}, "band_gap_eV": {"HSE06": 2.18, "screened hybrid": 3.05, "r²SCAN+rVV10": 1.63, "rev-vdW-DF2": 1.22, "r²SCAN+rVV10 with spin–orbit coupling": 1.56, "G₀W₀ from r²SCAN, on HSE06's structure": 3.04}, "valence_band_from_the_vacuum_eV": {"HSE06": -7.06, "screened hybrid": -7.5, "r²SCAN+rVV10": -6.71, "rev-vdW-DF2": -6.52, "r²SCAN+rVV10 with spin–orbit coupling": -6.64}, "static_screening_length_in_r²SCAN+rVV10_Å": 101.8, "carriers_trapped_by_the_perfect_sheet": {"about": "In the same cells and methods, the sheet with no defect was searched for a pair of holes or of electrons that traps itself, from joined atoms and broken bonds, and in HSE06 for a single carrier, from a few distortions. A positive depth means that they are lower trapped than in the band, and a negative one that the state is metastable. No barrier to trapping was calculated, and none of this was checked against a measurement.", "states": [{"carriers": "two holes", "structure_in_HSE06": "Of the host's atoms, these have drawn together: S–S from 3.65 to 2.09 Å. Of the host's atoms, these have drawn apart: Hf–S from 2.55 to 3.66 Å (×2). The sheet bends by 0.2 Å across the cell.", "transition": "(+2/0)", "above_the_valence_band_eV": {"HSE06": -0.27, "screened hybrid": 0.06, "r²SCAN+rVV10": -0.7}}]}, "formation_energy_eV_per_formula_unit": {"HSE06": -5.32, "r²SCAN+rVV10": -5.21, "rev-vdW-DF2": -4.72}}, "formation_energy_when_neutral_eV": {"from fcc Ag and hcp Hf": {"HSE06": 7.76, "r²SCAN+rVV10": 7.35, "rev-vdW-DF2": 6.72}, "on the two limits": "They are lower bounds, since a guest's own compounds with the host's elements may form first, which can raise them by several eV.", "Hf-rich, with Ag from fcc Ag": {"HSE06": 7.76, "r²SCAN+rVV10": 7.35, "rev-vdW-DF2": 6.72}, "S-rich, with Ag from fcc Ag": {"HSE06": 2.44, "r²SCAN+rVV10": 2.14, "rev-vdW-DF2": 2.0}}, "charge_with_the_Fermi_level_at_mid_gap": {"HSE06": "-1", "screened hybrid": "-1", "r²SCAN+rVV10": "-1", "rev-vdW-DF2": "-1"}, "charges_stable_within_the_gap": {"HSE06": [1, 0, -1, -2], "screened hybrid": [1, 0, -1, -2]}, "charge_transition_levels": [{"transition": "(+2/+1)", "caution": "Some of these results are doubtful; see the notes after them.", "from_the_vacuum_eV": {"HSE06": -7.22, "screened hybrid": -7.43, "r²SCAN+rVV10": -7.61, "r²SCAN+rVV10 with spin–orbit coupling": -7.61}, "above_the_valence_band_eV": {"HSE06": -0.16, "screened hybrid": 0.07, "r²SCAN+rVV10": -0.9, "r²SCAN+rVV10 with spin–orbit coupling": -0.97}, "below_the_conduction_band_eV": {"HSE06": 2.35, "screened hybrid": 2.99, "r²SCAN+rVV10": 2.53, "r²SCAN+rVV10 with spin–orbit coupling": 2.53}, "notes_on_the_results": {"caution": ["The defect overlaps its images, so this value depends on the cell's size. In r²SCAN+rVV10 it moves by -0.12 eV from Γ to the zone's boundary. In HSE06 and the screened hybrid the perfect sheet's own level for trapped holes is deeper than this one or within 0.2 eV of it, so in this step the defect holds them little better, if at all. At the charge +2 the same atoms were 0.6 eV lower as another defect, in HSE06, which isn't counted. At the charge +1 the same atoms were 0.7 eV lower as another defect, in HSE06, which isn't counted."]}}, {"transition": "(+1/0)", "caution": "Some of these results are doubtful; see the notes after them.", "from_the_vacuum_eV": {"HSE06": -6.99, "screened hybrid": -7.02, "r²SCAN+rVV10": -6.86, "rev-vdW-DF2": -6.76, "r²SCAN+rVV10 with spin–orbit coupling": -6.86}, "above_the_valence_band_eV": {"HSE06": 0.06, "screened hybrid": 0.48, "r²SCAN+rVV10": -0.15, "rev-vdW-DF2": -0.24, "r²SCAN+rVV10 with spin–orbit coupling": -0.22}, "below_the_conduction_band_eV": {"HSE06": 2.12, "screened hybrid": 2.58, "r²SCAN+rVV10": 1.78, "rev-vdW-DF2": 1.46, "r²SCAN+rVV10 with spin–orbit coupling": 1.78}, "notes_on_the_results": {"caution": ["At the charge +1 the same atoms were 0.7 eV lower as another defect, in HSE06, which isn't counted."]}}, {"transition": "(0/-1)", "from_the_vacuum_eV": {"HSE06": -6.56, "screened hybrid": -6.55, "r²SCAN+rVV10": -6.38, "rev-vdW-DF2": -6.36, "r²SCAN+rVV10 with spin–orbit coupling": -6.37}, "above_the_valence_band_eV": {"HSE06": 0.5, "screened hybrid": 0.94, "r²SCAN+rVV10": 0.33, "rev-vdW-DF2": 0.16, "r²SCAN+rVV10 with spin–orbit coupling": 0.27}, "below_the_conduction_band_eV": {"HSE06": 1.68, "screened hybrid": 2.11, "r²SCAN+rVV10": 1.29, "rev-vdW-DF2": 1.06, "r²SCAN+rVV10 with spin–orbit coupling": 1.29}}, {"transition": "(-1/-2)", "from_the_vacuum_eV": {"HSE06": -5.49, "screened hybrid": -5.53, "r²SCAN+rVV10": -5.39, "rev-vdW-DF2": -5.35, "r²SCAN+rVV10 with spin–orbit coupling": -5.39}, "above_the_valence_band_eV": {"HSE06": 1.57, "screened hybrid": 1.97, "r²SCAN+rVV10": 1.31, "rev-vdW-DF2": 1.17, "r²SCAN+rVV10 with spin–orbit coupling": 1.25}, "below_the_conduction_band_eV": {"HSE06": 0.62, "screened hybrid": 1.09, "r²SCAN+rVV10": 0.31, "rev-vdW-DF2": 0.05, "r²SCAN+rVV10 with spin–orbit coupling": 0.31}}], "agreement_of_the_methods": "HSE06, r²SCAN+rVV10 and rev-vdW-DF2 agree on the sign of the formation energy from the elements, and span 1.04 eV, or 13% of the largest. HSE06, screened hybrid, r²SCAN+rVV10 and rev-vdW-DF2 agree on its charge at mid-gap. From the vacuum, the 3 functionals' (+2/+1) levels span 0.39 eV, or 18% of HSE06's gap. From the vacuum, the 4 functionals' (+1/0) levels span 0.26 eV, or 12% of HSE06's gap. From the vacuum, the 4 functionals' (0/-1) levels span 0.20 eV, or 9% of HSE06's gap. From the vacuum, the 4 functionals' (-1/-2) levels span 0.18 eV, or 8% of HSE06's gap.", "states": [{"charge": 2, "method": "HSE06", "net_spin_μB": 1, "structure": "One S lies 0.78 Å beyond the sheet's outer plane of atoms, with 1 S at 2.00 Å and 1 Hf at 2.58 Å. One Ag lies 0.06 Å sideways from a site of Hf, with 5 S at 2.41 (×3), 2.43 and 2.92 Å and 4 Hf at 3.60 (×3) and 3.63 Å. A site of S is empty, and around it Hf–Hf is 4.04 Å, against 3.65 Å in the perfect sheet. Those two sites are 2.55 Å apart. Of the host's atoms, these have drawn apart: Hf–S from 2.55 to 3.00 Å. The sheet bends by 0.2 Å across the cell.", "largest_moments_μB": ["S 0.56", "S 0.20", "S 0.06"], "Bader_charges_e": ["S -0.14", "Ag +0.57"], "one_electron_levels_in_the_gap_eV": {"HSE06": ["1.23: up, empty, 68% on S, 20% on Ag, 11% on Hf", "0.75: down, empty, 90% on S, 9% on Hf", "1.24: down, empty, 69% on S, 20% on Ag, 11% on Hf"], "r²SCAN+rVV10 with spin–orbit coupling": ["0.06: empty", "0.54: empty", "0.57: empty"]}, "charge_correction_eV": 1.94, "nearest_atoms": ["S 0.10 1.39 -2.13", "Ag -0.99 -1.23 0.14", "S -1.04 2.94 -1.60", "S -1.02 -3.24 -1.21", "S -2.78 -0.27 -1.19", "S 0.83 -2.14 1.44", "S -0.86 0.84 1.37", "Hf 0.95 2.14 0.19", "S -3.02 -2.41 1.88", "Hf 2.95 -1.37 0.28", "S 2.70 3.04 -1.38", "S 2.66 0.90 1.41", "S 4.43 -0.21 -1.36", "S 2.69 -3.24 -1.32", "Hf -2.92 1.80 0.24", "Hf -2.81 -4.32 0.38", "Hf 0.84 -4.34 0.12", "Hf -4.61 -1.35 0.38"]}, {"charge": 1, "method": "HSE06", "net_spin_μB": 0, "structure": "One Ag lies on a site of Hf, with 6 S at 2.46 Å and 6 Hf at 3.68 Å.", "Bader_charges_e": ["Ag +0.63"], "one_electron_levels_in_the_gap_eV": {"HSE06": ["0.78 (×2): empty, 75% on S, 17% on Ag, 8% on Hf"], "r²SCAN+rVV10 with spin–orbit coupling": ["0.17 (×4): empty"]}, "charge_correction_eV": 0.48, "nearest_atoms": ["Ag 0.00 0.00 0.00", "S 1.75 -1.01 1.40", "S 0.00 -2.02 -1.39", "S 1.75 1.01 -1.39", "S 0.00 2.02 1.40", "S -1.75 -1.01 1.40", "S -1.75 1.01 -1.40", "Hf -1.84 3.18 0.00", "Hf -3.68 0.00 0.00", "Hf 1.84 3.19 0.00", "Hf -1.84 -3.19 0.00", "Hf 1.84 -3.19 0.00", "Hf 3.68 0.00 0.00"], "next_states_found": [{"higher_by_eV": {"HSE06": 0.16}, "net_spin_μB": 2, "structure": "One Ag lies on a site of Hf, with 6 S at 2.42 (×4) and 2.82 (×2) Å and 6 Hf at 3.62 (×2) and 3.68 (×4) Å."}]}, {"charge": 0, "method": "HSE06", "net_spin_μB": 1, "structure": "One Ag lies on a site of Hf, with 6 S at 2.45 (×4) and 2.71 (×2) Å and 6 Hf at 3.62 (×2) and 3.64 (×4) Å.", "largest_moments_μB": ["S 0.29", "S 0.28", "Ag 0.16"], "Bader_charges_e": ["Ag +0.61"], "one_electron_levels_in_the_gap_eV": {"HSE06": ["1.02: up, empty, 71% on S, 20% on Ag, 9% on Hf", "0.82: down, empty, 74% on S, 15% on Ag, 10% on Hf", "1.15: down, empty, 71% on S, 19% on Ag, 10% on Hf"], "r²SCAN+rVV10 with spin–orbit coupling": ["0.29: empty", "0.39: empty", "0.51: empty"]}, "nearest_atoms": ["Ag 0.00 0.00 0.00", "S -0.05 2.04 1.36", "S 0.05 -2.04 -1.36", "S 1.79 0.98 -1.36", "S -1.79 -0.98 1.36", "S -1.89 1.09 -1.60", "S 1.90 -1.09 1.61", "Hf -1.81 -3.13 0.00", "Hf 1.81 3.13 0.00", "Hf 1.85 -3.14 0.15", "Hf 3.64 -0.03 0.15", "Hf -1.84 3.14 -0.14", "Hf -3.64 0.03 -0.14"], "next_states_found": [{"higher_by_eV": {"HSE06": 0.24}, "net_spin_μB": 1, "structure": "One Ag lies on a site of Hf, with 4 S at 2.43 Å and 6 Hf at 3.55 (×2) and 3.65 (×4) Å. From it, that site's other neighbours are 2 S at 3.02 and 3.04 Å. The sheet bends by 0.3 Å across the cell."}, {"higher_by_eV": {"HSE06": 0.41}, "net_spin_μB": 3, "structure": "One Ag lies on a site of Hf, with 6 S at 2.60 (×4) and 2.62 (×2) Å and 6 Hf at 3.59 Å."}]}, {"charge": -1, "method": "HSE06", "net_spin_μB": 0, "structure": "One Ag lies on a site of Hf, with 4 S at 2.43 Å and 6 Hf at 3.55 (×2) and 3.63 (×4) Å. From it, that site's other neighbours are 2 S at 3.02 Å. The sheet bends by 0.3 Å across the cell.", "Bader_charges_e": ["Ag +0.59"], "one_electron_levels_in_the_gap_eV": {"HSE06": ["1.45: empty, 69% on S, 21% on Ag, 10% on Hf"], "r²SCAN+rVV10 with spin–orbit coupling": ["0.80 (×2): empty"]}, "charge_correction_eV": 0.47, "nearest_atoms": ["Ag 0.00 0.00 0.00", "S -0.13 2.06 1.28", "S 1.85 0.91 -1.28", "S 0.14 -2.06 -1.28", "S -1.85 -0.92 1.28", "S -2.06 1.19 -1.86", "S 2.07 -1.19 1.86", "Hf 1.78 3.07 0.00", "Hf -1.77 -3.07 0.00", "Hf -1.87 3.09 -0.36", "Hf -3.62 0.07 -0.36", "Hf 1.88 -3.10 0.36", "Hf 3.62 -0.08 0.36"], "next_states_found": [{"higher_by_eV": {"HSE06": 0.19}, "net_spin_μB": 2, "structure": "One Ag lies on a site of Hf, with 6 S at 2.61 Å and 6 Hf at 3.59 Å."}]}, {"charge": -2, "method": "HSE06", "net_spin_μB": 1, "structure": "One Ag lies on a site of Hf, with 6 S at 2.58 (×4) and 2.94 (×2) Å and 6 Hf at 3.52 (×2) and 3.58 (×4) Å. The sheet bends by 0.2 Å across the cell.", "largest_moments_μB": ["Ag 0.25", "S 0.16", "S 0.16", "S 0.16", "S 0.16"], "Bader_charges_e": ["Ag +0.55"], "one_electron_levels_in_the_gap_eV": {"HSE06": ["0.16: up, filled, 77% on S, 14% on Ag, 9% on Hf", "0.49: up, filled, 74% on S, 18% on Ag, 8% on Hf", "0.28: down, filled, 75% on S, 15% on Ag, 9% on Hf", "1.65: down, empty, 64% on S, 24% on Ag, 12% on Hf"], "r²SCAN+rVV10 with spin–orbit coupling": ["0.22: filled", "0.33: filled", "0.50: filled", "1.03: empty"]}, "charge_correction_eV": 1.92, "nearest_atoms": ["Ag 0.00 0.00 -0.01", "S -0.08 2.17 1.39", "S -1.92 -1.01 1.39", "S 0.09 -2.17 -1.40", "S 1.93 1.01 -1.40", "S 2.06 -1.19 1.72", "S -2.05 1.19 -1.73", "Hf 1.76 3.04 -0.01", "Hf -1.76 -3.05 -0.01", "Hf -3.58 0.04 -0.20", "Hf -1.82 3.08 -0.20", "Hf 1.83 -3.08 0.19", "Hf 3.58 -0.04 0.19"]}], "lowest_neutral_shapes_of_the_search": [{"method": "r²SCAN+rVV10, roughly, in the small cell", "above_the_lowest_eV": 0.0, "net_spin_μB": 1, "structure": "One Ag lies on a site of Hf, with 6 S at 2.48 (×4) and 2.69 (×2) Å and 6 Hf at 3.62 Å."}, {"method": "r²SCAN+rVV10, roughly, in the small cell", "above_the_lowest_eV": 0.78, "net_spin_μB": 1, "structure": "One Ag lies 1.24 Å along the normal and 0.83 Å sideways from a site of Hf, with 4 S at 2.35, 2.38, 2.58 and 2.67 Å and 2 Hf at 3.11 and 3.14 Å. From it, that site's other neighbours are 2 S at 3.20 and 4.10 Å. Of the host's atoms, these have drawn together: S–S from 3.56 to 2.13 Å. The sheet bends by 0.2 Å across the cell."}, {"method": "r²SCAN+rVV10, roughly, in the small cell", "above_the_lowest_eV": 1.03, "net_spin_μB": 1, "structure": "One S lies 0.29 Å outwards and 1.32 Å sideways from a site of S, with 1 S at 2.10 Å, 1 Ag at 2.51 Å and 1 Hf at 2.75 Å. From it, that site's other neighbours are 1 Hf at 4.16 Å. One Ag lies 0.33 Å along the normal and 0.29 Å sideways from a site of Hf, with 5 S at 2.51, 2.55 and 2.61 (×3) Å and 4 Hf at 3.31, 3.55 (×2) and 3.61 Å. From it, that site's other neighbours are 1 S at 3.20 Å. Those two sites are 2.55 Å apart. Of the host's atoms, these have drawn apart: Hf–S from 2.54 to 3.16 Å."}], "run_times": ["r²SCAN+rVV10 single point in our DFT code (36 atoms): 14 s on 4 vCPUs (AMD EPYC).", "r²SCAN+rVV10 rough relaxations of the search, up to eight in turn, in our DFT code, 21 runs (36 atoms): 60 to 1,312 s each on 4 vCPUs (AMD EPYC 9755).", "relaxations with a learned potential, and not DFT (36 atoms): 5 s on one shared H100.", "r²SCAN+rVV10 single point in our DFT code, 7 runs (108 atoms): 43 to 236 s each on 16 vCPUs (AMD EPYC, AMD EPYC 9755, Intel Xeon 6975P-C).", "r²SCAN+rVV10 relaxation in our DFT code, 12 runs (108 atoms): 133 to 553 s each on 16 vCPUs (AMD EPYC 9755, Intel Xeon 6975P-C).", "HSE06 single point in our DFT code (108 atoms): 17 s on one H200.", "HSE06 relaxation in our DFT code, 18 runs (108 atoms): 17 to 47 s each on one H100.", "HSE06 search for a lower electronic state in our DFT code, 5 runs (108 atoms): 37 to 60 s each on one H100.", "r²SCAN+rVV10 search for a lower electronic state in our DFT code, 6 runs (108 atoms): 321 to 692 s each on 16 vCPUs (AMD EPYC 9755, Intel Xeon 6975P-C).", "screened hybrid single point in our DFT code (108 atoms): 38 s on one H200.", "screened hybrid single point with a search for a lower electronic state in our DFT code, 5 runs (108 atoms): 47 to 98 s each on one H100.", "rev-vdW-DF2 single point in our DFT code (108 atoms): 30 s on 16 vCPUs (AMD EPYC).", "rev-vdW-DF2 relaxation with a search for a lower electronic state in our DFT code, 5 runs (108 atoms): 129 to 447 s each on 16 vCPUs (AMD EPYC 9755, Intel Xeon Platinum 8488C).", "r²SCAN+rVV10 spin–orbit single point in our DFT code (108 atoms): 22 s on one H100.", "r²SCAN+rVV10 spin–orbit single point with a search for a lower electronic state in our DFT code, 5 runs (108 atoms): 22 to 34 s each on one H100."]}